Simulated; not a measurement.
{"formula": "Sc2PdSi3", "space_group": "Cm", "property": "optical response and colour of a metal", "method": {"name": "r²SCAN", "program": "dft", "known_error": "In our tests on 21 metals, its reflectance near 633 nm missed the measured one by 4 percentage points in the median, but by 19 to 28 in copper, TiN and AuAl₂, and in an earlier test by 38 in VN."}, "notes": ["The spectrum is that of independent particles, without local fields or spin–orbit coupling. The free electrons' damping isn't calculated, but taken as 0.1 eV. The transitions between bands are smeared by 0.1 eV, and their lifetimes, which would smooth peaks and dips, are left out.", "A reflectance is a flat surface's at normal incidence, and the colour is that of its mirror reflection in daylight. They and ε are means over polarisations. The film is free-standing and has that mean ε, and the sunlight is AM1.5G. The sphere is far smaller than the wavelength, and a value for a range is a mean over photon energy.", "The lowest plasmon is taken as the first energy at which ε₁ rises through zero with an ε₂ under 2, or under 5 if that zero is sharp. The strongest peak of energy loss can lie far higher. Over 8 eV ε₁ often grazes zero, so the plasmon can be many eV wide, and another zero could have counted. Its energy hasn't been tested against measurement."], "structure": {"cell": {"a": 9.859, "b": 4.02, "c": 6.532, "beta": 131.11}, "sites": [["Sc", "2a", 0, 0, 0], ["Sc", "2a", 0.1177, 0, 0.6249], ["Pd", "2a", 0.3908, 0, 0.2167], ["Si", "2a", 0.3974, 0, 0.6077], ["Si", "2a", 0.7036, 0, 0.4255], ["Si", "2a", 0.7159, 0, 0.0254]], "relaxed_in": "r²SCAN", "starting_structure": "a calculated one from the Alexandria database"}, "values": {"unscreened_plasma_energy_of_free_electrons_eV": 3.12, "least_unscreened_plasma_energy_over_polarisations_eV": 2.52, "polarisation_of_plasmon_and_onset": "in the direction in which the crystal conducts best", "lowest_plasmon_eV": 16.97, "interband_onset_eV": null, "reflectance_percent": {"450 nm": 52, "550 nm": 52, "633 nm": 53, "650 nm": 54}, "permittivity_at_633_nm": {"ε1": 0.08, "ε2": 20}, "interband_ε2": {"0.5 eV": 81, "0.75 eV": 65, "1 eV": 42, "1.25 eV": 32, "1.5 eV": 27, "2 eV": 19, "3 eV": 15, "5 eV": 9.9}, "colour_CIELAB": {"L*": 78, "a*": -1, "b*": 0, "C*": 1}, "sunlight_absorbed_by_an_opaque_piece_percent": 41, "daylight_through_a_10_nm_film_percent": 22, "width_of_hyperbolic_range_eV": 0.0, "absorption_of_a_small_sphere_in_water_um2_per_um3": {"400 to 700 nm": 14, "700 to 1350 nm": 4.8}, "mean_interband_ε2_from_800_to_2500_nm": 48}, "ground_state": {"method": "r²SCAN", "program": "dft", "energy_above_hull_meV_per_atom": 83, "magnetic_order": "none"}, "notes_on_the_results": {"notes": ["The free electrons' plasma energy is 3.12 eV (3.5 along c, 3.3 along b and 2.5 perpendicular to the bc plane). The plasmon is given for light polarised in the direction in which the crystal conducts best. That polarisation's ε₁ first rises through zero at 0.41 eV, but with an ε₂ of 63 that is too damped to count as a plasmon. The lowest zero that is sharp, or has little loss, is the plasmon at 16.97 eV.", "For light polarised in the direction in which the crystal conducts best, the ε₂ of the transitions between bands is already over 1 at 0.3 eV, the lowest energy that is looked at, so no onset is given. A clear window, in which it stays under 1 just above the plasmon, is looked for only where the plasmon lies under 5 eV.", "At 633 nm, by axis, ε is −2.0 + 16i along b, 0.74 + 25i perpendicular to the bc plane and 1.5 + 17i along c. Depending on the polarisation, the reflectance runs from 49 to 57%, a contrast of 8 points.", "The absorption of a small sphere of it in water has no strong, clear peak between 0.5 and 5 eV, but rises to 52 μm² per μm³ by 5 eV. The sphere's plasmon needs ε₁ near −3.5 and a small ε₂.", "From 2.31 eV to 3.57 eV, ε₁ is negative for one polarisation and positive for another, and that is the widest of several such stretches. But to count as hyperbolic it has to be larger in size than ε₂ in both, and no such range is 0.05 eV wide. Within that stretch it comes nearest at 2.45 eV, where ε is −4.6 + 26i at 59° from a and 3.1 + 18i at 18° from c.", "The remaining notes are on the crystal's structure and ground state.", "Another structure of this formula, one built by analogy with a form of Y₂PdSi₃, in space group P6/mmm, lies 37 meV per atom below the crystal."]}, "run_times": {"this_property": ["r²SCAN single point with independent-particle optics (6 atoms, 648 k-points, 324-point k-mesh for the optics, 72 bands, k·p interpolation between the k-points): 2.0 min on 4 vCPUs (Intel Xeon)."]}}